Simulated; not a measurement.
{"formula": "ScMg2CBi", "space_group": "P4/mmm", "property": "plasma frequency and Fermi velocity", "method": {"name": "r²SCAN", "program": "The DFT code and BoltzTraP2 26.3.1", "known_error": "In our tests on 28 metals, its plasma frequencies missed the measured ones by 13% in the median and were mostly too high, most of all in the magnets Fe and FeSn, at 1.7 and 2.6 times the measured."}, "notes": ["BoltzTraP2 interpolated the bands from 1320 irreducible k-points. The sums over the Fermi surface are at 300 K, without spin–orbit coupling. The plasma frequency is Drude's, unscreened. All electrons are taken to have one mean free path λ, which isn't calculated. Correlations that make electrons heavier are left out."], "structure": {"cell": {"a": 4.448, "c": 4.622}, "sites": [["Sc", "1a", 0, 0, 0], ["Mg", "2e", 0, 0.5, 0.5], ["C", "1b", 0, 0, 0.5], ["Bi", "1c", 0.5, 0.5, 0]], "relaxed_in": "r²SCAN", "starting_structure": "a calculated one from the Alexandria database"}, "values": {"plasma_frequency_eV": 2.16, "rms_fermi_velocity_1e5_m_per_s": 5.95, "resistivity_times_mean_free_path_1e-16_ohm_m2": 65.2, "lowest_plasma_frequency_eV": 1.66, "highest_plasma_frequency_eV": 2.38, "resistivity_times_mean_free_path_along_best_axis_1e-16_ohm_m2": 55.2, "resistivity_times_mean_free_path_along_worst_axis_1e-16_ohm_m2": 102}, "ground_state": {"method": "r²SCAN", "program": "dft", "energy_above_hull_meV_per_atom": 2, "magnetic_order": "none"}, "notes_on_the_results": {"notes": ["The plasma frequency is 2.38 eV in the ab plane and 1.66 along c, with a root mean square of 2.16. On their own k-mesh, these sums have 0.093 states per eV and atom at the Fermi level.", "The resistivity times λ is 55.2 × 10⁻¹⁶ Ω m² in the ab plane and 102 along c, with a harmonic mean of 65.2."]}, "run_times": {"this_property": ["r²SCAN single point with band energies, 5 runs (5 atoms, 490 k-points): from 8 s (bands at 90 k-points) to 14 s (bands at 320 k-points) on 4 vCPUs (AMD EPYC), summing to 59 s.", "r²SCAN single point with band energies, 2 runs (5 atoms, 490 k-points): 8 s (bands at 531 k-points) and 9 s (bands at 1,320 k-points) on 16 vCPUs (AMD EPYC).", "BoltzTraP2, band interpolation and Boltzmann transport, 4 runs (5 atoms): from 4 s (4 bands, 90 irreducible k-points) to 14 s (3 bands, 1,320 irreducible k-points) on 4 vCPUs (AMD EPYC), summing to 31 s.", "Together these used 11 vCPU-minutes."]}}